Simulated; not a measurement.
{"formula": "TlScIn2Cl6", "space_group": "R-3", "property": "band gap", "method": {"name": "HSE06, without phonons or spin–orbit coupling, but for the values that name the coupling", "program": "dft", "known_error": "In our tests on 150 semiconductors to which it gave 1 to 4 eV, HSE06 missed the measured gap by 0.3 eV on average, and was up to about 1 eV too narrow in ionic ones."}, "notes": ["HSE06's band edges were sought on its k-mesh, at points where the ground state's bands lie at or near their edges, and where its own levels pointed to a narrower gap. So a place that symmetry doesn't fix is usually taken from those bands, and is only rough.", "The change that spin–orbit coupling makes to the gap is from HSE06 made self-consistent with it.", "In our tests on five halides of Tl or Pb, HSE06's gap with the coupling was 0.4 to 1.0 eV narrower than the measured one.", "Coordinates of k are in the reciprocal axes of the conventional cell."], "structure": {"cell": {"a": 8.076, "c": 15.529}, "sites": [["Tl", "3a", 0, 0, 0], ["Sc", "3b", 0, 0, 0.5], ["In", "6c", 0, 0, 0.2577], ["Cl", "18f", 0.0326, 0.2625, 0.5944]], "relaxed_in": "r²SCAN+rVV10", "starting_structure": "a calculated one from the Alexandria database"}, "values": {"band_gap_eV": 3.58, "gap_type": "indirect", "valence_top_at": "near k = (0, 0, 0.86)", "conduction_bottom_at": "zone-boundary point k = (0, 0, 1.5)", "least_direct_gap_eV": 3.63, "least_direct_gap_at": "zone-boundary point k = (0, 0, 1.5)", "band_gap_with_spin_orbit_eV": 3.47, "least_direct_gap_with_spin_orbit_eV": 3.53}, "ground_state": {"method": "r²SCAN+rVV10", "program": "dft", "energy_above_hull_meV_per_atom": 24, "band_gap_eV": 3.07, "band_gap_with_spin_orbit_eV": 2.96, "magnetic_order": "none"}, "notes_on_the_results": {"notes": ["At their nearest, the two edges' k-points lie 0.26 Å⁻¹ apart.", "The remaining notes are on the crystal's structure and ground state.", "The crystal's relaxation began in space group R3 with 10 atoms in the primitive cell, and ended within 0.03 Å of the higher symmetry of space group R-3."]}, "run_times": {"this_property": ["HSE06 single point with band energies, 2 runs (10 atoms, 3×3×3 k-mesh): 21 s (bands at 2 k-points) and 59 s (bands at 6 k-points) on 16 vCPUs (Intel Xeon).", "HSE06+SOC single point with band energies (10 atoms, 3×3×3 k-mesh, bands at 2 k-points): 3.7 min on 16 vCPUs (Intel Xeon).", "Together these used 81 vCPU-minutes."]}}